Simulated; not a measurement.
{"step": "HI* → H* + I*", "face": "tetragonal MoSi₂(110)", "about": "Part of a network of reactions for the thermal atomic layer deposition of MoSi2 on itself. The slab was cut from the crystal at rev-vdW-DF2's lattice (a = 3.215, c = 7.867 Å), and is 6.8 Å thick, with its lowest 50% of atoms held and Mo and Si outermost. In rev-vdW-DF2 its surface energy is 8% above that of the lowest face that was tried, (112), at chemical potentials midway between those of the film's equilibria with its two neighbouring solids. In rev-vdW-DF2's tests of this slab with Cl, CO and an adatom, a finer k-mesh than the energies' moved an energy of adsorption by up to 0.005 eV (0.2%), a wider cell (where the site was the same) by 0.007 eV (0.3%), and more held layers by 0.04 eV (2.1%), where the percentages are of those energies' mean size. The film is taken to be this form of the crystal, though it may grow in another, or be amorphous.", "method": "Plane-wave PAW DFT in our DFT code. rev-vdW-DF2 made the structures and vibrations, from starts that learned potentials proposed, and r²SCAN+rVV10, optB88-vdW and RPBE are single points on those structures. optB88-vdW is close kin to rev-vdW-DF2, so their agreement shows little, and RPBE has no dispersion, so it binds large fragments too weakly. A star marks what is adsorbed. Each fragment is alone in its cell on a clean face, where a film that grows is crowded and rough. Energies are electronic, with no zero-point energy unless they say so. The slab is Mo28Si56, with its lowest 42 atoms held, in a cell of 1.25 nm² by 22.5 Å, with a dipole correction. Its k-mesh is 2×2 shifted for structures and 3×3 for energies, which are extrapolated from a Gaussian smearing of 0.2 eV. Each energy had a search for lower electronic states. rev-vdW-DF2's also tested for a magnet, and the other methods have spin only where it found one. Wavenumbers are with the slab held still, so by the reduced mass the stretch of a bond to one of its atoms is too low, by up to about half where that atom is much the lighter. Reactants and products are each at their lowest found, and apart, from runs that aren't among those timed here. Free molecules and solids were relaxed in rev-vdW-DF2 too, in cells and meshes of their own, and each method has one cutoff for them and the slab. Atoms count as bonded within 1.22 times the sum of their covalent radii plus 0.1 Å, and hollows of different stacking aren't told apart.", "search": "The learned potential PET-MAD began 18 scans and 40 guesses with the bonds half made, and refined the lowest, which it also tried at 24 other places. Another learned potential climbed from 32 copies of the lowest tops. DFT tried 3 of the lowest paths, and a lower one may exist. Moves between sites and conformers are taken to be faster than the step. One calculator jumped between all these structures, which is the likely cause of any warning on its trajectory's energy.", "known_errors": ["Against 15 barriers of small molecules on Ru, Rh, Ir and NiAl, derived from measurements (three are those of functionals that match molecular beams, one of them RPBE), the mean absolute error was 0.41 eV (46% of the mean size) in rev-vdW-DF2, 0.50 (55%) in r²SCAN+rVV10, 0.35 (39%) in optB88-vdW and 0.16 (18%) in RPBE. On average rev-vdW-DF2 put the 7 from the gas 0.56 eV (77%) too low, the 5 splittings on the surface 0.29 eV (31%) too low and the 3 recombinations 0.28 eV (22%) too high. In rev-vdW-DF2, 29 differences between them of over 0.2 eV (0.87 on average) were 58% off, and 86% had the right sign. So rev-vdW-DF2 missed our pass mark (0.2 eV and 25%, with differences under 50% off and 85% right in sign). RPBE met it. Trends between faces are barely tested. No measured case had a halogen, a precursor or a large ligand, or was on Mo or a silicide.", "A random 162 steps were searched again on PET-MAD alone, about three times as hard and from another seed. In rev-vdW-DF2 its top was over 0.1 eV lower (about 14% of a typical barrier) in 24, and that much higher in 11. Only 10 of the lower ones were converged saddles that lead to the products, and those were at most 0.5 eV lower.", "As a test of the program alone, VASP made r²SCAN+rVV10 single points on the same structures for 1099 steps of smaller fragments without spin. Its barriers differed from our DFT code's by a mean 0.004 eV (0.6% of their mean size), and by at most 0.03."], "outcome": "The top is a saddle that was converged on DFT's forces, with a negative curvature along its mode. DFT relaxations from its two sides gave the structures before and after it. Those could stop at 0.05 eV/Å, so either may be a shelf and no true minimum.", "top_above_the_reactants_eV": {"rev-vdW-DF2": 0.12, "r²SCAN+rVV10": 0.16, "optB88-vdW": 0.13, "RPBE": 0.15, "range": "0.04 eV, 29% of their mean size (0.04 eV without RPBE)"}, "top_above_the_free_molecule_eV": {"rev-vdW-DF2": -0.69, "r²SCAN+rVV10": -0.67, "optB88-vdW": -0.68, "RPBE": -0.1, "range": "0.59 eV, 110% of their mean size (0.02 eV without RPBE)", "signs": "agree"}, "reaction_energy_eV": {"rev-vdW-DF2": -1.18, "r²SCAN+rVV10": -1.22, "optB88-vdW": -1.24, "RPBE": -1.14, "range": "0.10 eV, 8% of their mean size (0.06 eV without RPBE)", "signs": "agree"}, "rates": {"about": "By transition-state theory, at kT/h over the highest in free energy of the top and the two sides, with no tunnelling, diffusion or count of equivalent paths. Where two fragments meet, a constant is per site, and is to be multiplied by both coverages. The adsorbate's atoms vibrate harmonically on a rigid slab, with imaginary modes and those under 50 cm⁻¹ raised to that, which understates the entropy of what is loosely bound.", "°C": [200, 300, 400], "forward": {"rev-vdW-DF2_zero_point_change_to_the_top_eV": -0.06, "rev-vdW-DF2_prefactor_over_the_top_at_300_°C_per_s": "2.8e+12", "log10_rate_constant_per_s": {"rev-vdW-DF2": [11.7, 11.9, 12.0], "r²SCAN+rVV10": [11.3, 11.6, 11.7], "optB88-vdW": [11.6, 11.8, 11.9], "RPBE": [11.4, 11.6, 11.8], "range": [0.4, 0.3, 0.3], "range_without_RPBE": [0.4, 0.3, 0.3]}}, "backward": {"rev-vdW-DF2_zero_point_change_to_the_top_eV": -0.04, "rev-vdW-DF2_prefactor_over_the_top_at_300_°C_per_s": "3.9e+12", "log10_rate_constant_per_s": {"rev-vdW-DF2": [-0.9, 1.4, 3.1], "r²SCAN+rVV10": [-1.7, 0.8, 2.6], "optB88-vdW": [-1.6, 0.9, 2.7], "RPBE": [-0.8, 1.6, 3.2], "range": [0.9, 0.8, 0.6], "range_without_RPBE": [0.8, 0.6, 0.5]}}, "from_the_gas": {"about": "Of an ideal gas that is trapped at every collision, and then either leaves or takes this step, on 15 sites a nm².", "collisions_per_site_and_s_at_10_Pa": [7100.0, 6500.0, 6000.0], "log10_chance_per_collision": {"rev-vdW-DF2": [0.0, 0.0, 0.0], "r²SCAN+rVV10": [0.0, 0.0, 0.0], "optB88-vdW": [0.0, 0.0, 0.0], "RPBE": [-1.2, -1.4, -1.4], "range": [1.2, 1.4, 1.4], "range_without_RPBE": [0.0, 0.0, 0.0]}}}, "in_rev-vdW-DF2": {"apart": {"HI*": "I to 1 Mo", "H*": "H to 1 Mo", "I*": "I to 1 Mo"}, "along_the_path": {"before": {"eV_against_the_top_on_the_structures_mesh": -0.13, "parting_I1–H2_Å": 1.66, "bonded": "I to 1 Mo"}, "top": {"eV_against_the_top_on_the_structures_mesh": 0.0, "parting_I1–H2_Å": 1.74, "bonded": "I to 1 Mo"}, "after": {"eV_against_the_top_on_the_structures_mesh": -0.79, "parting_I1–H2_Å": 3.1, "bonded": "I to 1 Mo; H to 1 Si"}}, "at_the_top": {"bonds_to_the_slab_Å": {"I1–Mo(s)": [2.88]}, "own_bonds_Å": {"I1–H2": 1.74}, "bader_charge_e": -0.08, "bader_charges_e": {"I1": -0.01, "H2": -0.07}, "work_function_eV": {"clean": 4.45, "with_it": 4.31}, "d_band_centre_of_the_bonded_atoms_when_clean_eV": -0.11, "largest_move_of_a_slab_atom_Å": 0.05, "wavenumbers_cm-1": "182i 34 77 139 266 1304", "structure_Å": "I1 0.00 0.00 2.75; H2 1.67 -0.22 2.30; Mo(s) -0.60 0.06 -0.06"}}, "notes": ["No barrier was sought between the gas and its adsorbed state."], "run_times": ["a search for a fragment's poses with the learned potential PET-MAD (86 atoms): 168 s on 16 vCPUs (Intel Xeon).", "a search for a step's saddles with the learned potential PET-MAD (86 atoms): 1,026 s on 16 vCPUs (AMD EPYC).", "rev-vdW-DF2 search for a saddle and its ends in our DFT code, with the learned potential PET-MAD choosing the steps, 2 runs (86 atoms): 596 to 813 s each on 16 vCPUs (AMD EPYC, Intel Xeon).", "rev-vdW-DF2 relaxation of a slab in our DFT code (84 atoms): 23 s on 16 vCPUs (AMD EPYC).", "rev-vdW-DF2 single point on a slab in our DFT code, with a search for lower electronic states, 3 runs (84 to 86 atoms): 35 to 468 s each on 16 vCPUs (AMD EPYC, Intel Xeon).", "r²SCAN+rVV10 single point on a slab in our DFT code, with a search for lower electronic states, 2 runs (84 to 86 atoms): 123 to 251 s each on 16 vCPUs (AMD EPYC, Intel Xeon).", "optB88-vdW single point on a slab in our DFT code, with a search for lower electronic states, 2 runs (84 to 86 atoms): 63 to 88 s each on 16 vCPUs (Intel Xeon).", "RPBE single point on a slab in our DFT code, with a search for lower electronic states, 2 runs (84 to 86 atoms): 42 to 101 s each on 16 vCPUs (Intel Xeon).", "searches for saddles and their ends with a learned potential, and not DFT (86 atoms): 19 s on one shared H100.", "rev-vdW-DF2 force constants of an adsorbate by finite differences in our DFT code (86 atoms): 420 s on 16 vCPUs (Intel Xeon)."]}